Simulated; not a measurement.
{"formula": "Nb3MoSeS7", "space_group": "R3m", "property": "orbital make-up of the electronic states", "method": {"name": "r²SCAN+rVV10, with Löwdin's projections of the states", "program": "our DFT code", "known_error": "In our tests on 61 crystals, our DFT code and VASP agreed within 0.05 eV on a centre and 1 point on a share nine times in ten, but another choice of orbitals often changes a share by 10 to 60% of itself, and typically moves a centre by 0.1 eV, or by 0.3 for an early metal's d and 0.7 for a metal's p."}, "notes": ["Our DFT code projects the states on free atoms' orbitals, made orthogonal by Löwdin's method, and our own script averages over energy, so counts and shares are approximate.", "A shell's centre is the mean energy of the middle 80% of its filled states, over all its element's atoms, and its marks are the means around their 10% and 90% points. Its count includes its share of the bonds, so a formally empty shell has one too.", "Energies are from the Fermi level, and states are counted down to −17 eV. A shell may have gaps between its marks, so its centre is a mean and needn't be a level. Weight in a distant band can pull a mark far out, and the centre too.", "Densities of states are of both spins, and are converged to about 5%, except beside narrow peaks and in dips. Those at the Fermi level are averaged over about 0.1 eV, so beside a steep edge they take in its tail.", "The rest of the states lies in shells that aren't named, such as most elements' outer s, or in no orbital, as between the atoms. Most metals' empty p shells aren't projected on, so their neighbours' counts and shares take in part of that weight.", "These states are calculated without spin–orbit coupling, which would split Se 4p.", "The remaining notes are on the crystal's structure and ground state.", "r²SCAN+rVV10 can give a metal moments that are too large, or that the real one lacks, and can choose the wrong order."], "caution": "The crystal's structure or ground state is in some doubt; see the notes after the results.", "structure": {"cell": {"a": 3.319, "c": 73.738}, "sites": [["Nb", "3a", 0, 0, 0], ["Nb", "3a", 0, 0, 0.2501], ["Nb", "3a", 0, 0, 0.5003], ["Mo", "3a", 0, 0, 0.7484], ["Se", "3a", 0, 0, 0.1044], ["S", "3a", 0, 0, 0.0616], ["S", "3a", 0, 0, 0.3121], ["S", "3a", 0, 0, 0.3546], ["S", "3a", 0, 0, 0.5622], ["S", "3a", 0, 0, 0.6047], ["S", "3a", 0, 0, 0.8124], ["S", "3a", 0, 0, 0.8548]], "relaxed_in": "r²SCAN+rVV10", "starting_structure": "a calculated one, made by putting other elements into a structure from the Materials Project or the Crystallography Open Database and relaxing it with the learned potential PET-OMat"}, "values": {"filled_shells": {"Nb 4d": {"electrons_per_atom": 4.0, "centre_eV": null, "lower_mark_eV": null, "upper_mark_eV": -0.6}, "Mo 4d": {"electrons_per_atom": 5.1, "centre_eV": -3.11, "lower_mark_eV": null, "upper_mark_eV": -0.8}, "Se 4p": {"electrons_per_atom": 4.2, "centre_eV": -3.45, "lower_mark_eV": -5.7, "upper_mark_eV": -1.5}, "S 3p": {"electrons_per_atom": 4.4, "centre_eV": -3.25, "lower_mark_eV": -5.3, "upper_mark_eV": -1.4}}, "states_at_the_fermi_level_per_eV_per_atom": 0.45, "mean_states_per_eV_per_atom_in_ranges_from_the_fermi_level": {"−1.5 to 0 eV": 0.42, "−0.3 to 0 eV": 0.22, "0 to 0.3 eV": 0.48, "0 to 1.5 eV": 0.18}, "shares_at_the_fermi_level_percent": {"Nb 4d": 72, "S 3p": 20, "Mo 4d": 3, "the rest": 6}, "states_at_the_fermi_level_per_eV_per_atom_of_its_element": {"Nb 4d": 1.3, "Mo 4d": 0.14, "Se 4p": 0.015, "S 3p": 0.15}}, "ground_state": {"method": "r²SCAN+rVV10", "program": "our DFT code", "energy_above_hull_meV_per_atom": 15, "magnetic_order": "ferromagnetic", "kind_of_order_is_decided_in_this_method": false}, "notes_on_the_results": {"notes": ["Part of Nb 4d lies far down, among the s bands, which pull its lower mark down to −9.4 eV, and can pull its centre too, which comes out at −3.36 eV, so neither is given as a value.", "Part of Mo 4d lies far down, among the s bands, which pull its lower mark down to −7.8 eV, so that isn't given as a value.", "Within 1.5 eV of the Fermi level the density of states, per eV and atom and averaged over about 0.1 eV, is highest (0.74) at the lower end of that range. Within 1.5 eV of the Fermi level it is lowest (0.061) at +0.90 eV.", "The remaining notes are on the crystal's structure and ground state.", "The crystal's relaxation moved far from the starting structure.", "The magnetic order is undecided, since the lowest states are too close to rank with confidence."]}, "run_times": {"this_property": ["Our DFT code, r²SCAN+rVV10 single point with density of states (12 atoms, 12×12×12 k-mesh, 23×23×23 k-mesh for the density of states, spin-polarised): 8.2 min on 16 vCPUs (AMD EPYC)."]}}